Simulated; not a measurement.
{"formula": "Na2AlOsO6", "space_group": "Fm-3m", "property": "magnetic ground state among collinear orders", "method": {"name": "r²SCAN", "program": "dft", "known_error": "On oxides and halides that come out as metals without a U in our tests, it told rightly whether a magnet has a net moment or is an antiferromagnet in 25 of 44, and gave moments to 32 of 38 that have no magnetic order. Its competing phases and elements may have used any of our builds. Put on one zero, their energies agreed within 0.13 meV per atom in nine of ten, but about one magnetic run in fifty ended in another state."}, "notes": ["The moments are spins alone, and a site's is that within a sphere whose radius is about 0.4 of its atom's shortest bond.", "The values with spin–orbit coupling rest on a further run, with no atom moved and the spins started along c. All the others leave it out.", "Without a U, r²SCAN can turn an insulating oxide or halide with moments into a metal.", "r²SCAN can give a metal moments that are too large, or that the real one lacks, and can choose the wrong order."], "caution": "Some of these results are doubtful; see the notes after them.", "values": {"magnetic_order": "antiferromagnetic", "kind_of_order_is_decided_in_this_method": true, "net_moment_μB_per_formula_unit": 0.0, "site_moments_μB": {"Os": [0.26, -0.26]}, "with_spin_orbit": {"sizes_of_spin_moments_μB": {"Os": 0.0}}, "without_it_on_the_same_k_points": {"sizes_of_spin_moments_μB": {"Os": 0.25}}, "list_of_orders": [{"order": "the ground state's order (spins opposed in half of the Os–Os pairs at 5.29 Å)", "energy_meV_per_magnetic_atom": -11.8}, {"order": "parallel spins (0.4 μB on Os)", "energy_meV_per_magnetic_atom": 0}, {"order": "no moments", "energy_meV_per_magnetic_atom": 7.0}]}, "structure": {"cell": {"a": 7.476}, "sites": [["Na", "8c", 0.25, 0.25, 0.25], ["Al", "4a", 0, 0, 0], ["Os", "4b", 0.5, 0.5, 0.5], ["O", "24e", 0.2502, 0, 0]], "relaxed_in": "r²SCAN", "starting_structure": "a calculated one from the Open Quantum Materials Database"}, "ground_state": {"method": "r²SCAN", "program": "dft", "energy_above_hull_meV_per_atom": 37}, "notes_on_the_results": {"notes": ["By their coarse meshes of k-points, the list's energies can be several meV off.", "Spins are opposed in half of the Os–Os pairs at 5.29 Å and in all at 7.48 Å. The spins form alternating (111) layers, 4.3 Å apart.", "This is the lowest state found from eight collinear starts. The list's distances and energies, per Os, are from rougher runs with fewer k-points, on the structure relaxed from parallel spins. With the full k-points, and relaxed only where that promised a gain, this state lies 14.7 meV per Os below parallel spins. Relaxing this order promised next to no gain, so its structure is the one to which the parallel start relaxed.", "Spin–orbit coupling takes the ground state's density of states at the Fermi level from 0.27 to 0.35 per eV per atom.", "The moments vanish in a run with spin–orbit coupling, so the magnetic order that is given may exist only without it."]}}